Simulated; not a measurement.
{"case": "Pd in place of Ni at the interface of NiSi(010) on Si(001)", "method": "The results below are calculated by density functional theory, and not measured. Each follows the name of its functional. The learned potential PET-MAD relaxed 175 starting structures. From its lowest, r²SCAN in our DFT code (PAW, 500 eV, Gaussian smearing of 0.1 eV) relaxed 15 to 0.02 eV/Å on a shifted 3×3 k-mesh, and gave the listed sites' values on 6×6. The slab has a dipole correction. Its two ends are held, at the distance that PET-MAD's relaxation or else the clean cell gave, unless r²SCAN's stress across it was over 0.3 GPa and so reset that. HSE06, also in our DFT code, ran on the whole cell at r²SCAN's structures. Its value is its difference from r²SCAN on 4×4, added to r²SCAN's. Taking that on 3×3 instead moves the energies and shifts that are given by up to 0.01 eV. For 2 of HSE06's sites our DFT code warned that a state with a gap or unpaired electrons might lie lower, which wasn't pursued. Band edges are the bulk crystal's in the same functional, placed in the cell by the potential at its atoms. For the lower density, only each region's lowest site, and any undistorted rival of a distorted one, were relaxed again by r²SCAN in a wider cell, with spin where they had it and values on 3×3. The meshes leave a change of under about 0.03 eV between the densities unresolved. A site has spin only where a moment is given. Nothing has spin–orbit coupling.", "check_against_measurements": "This method failed its check against measurements: r²SCAN missed 14 segregation and partition energies at silicides and germanides by 0.46 eV (root mean square), against 0.28 eV for guessing zero, though nearly all of those rest on one study each and about half weren't at equilibrium. Its shifts at the lowest site missed 22 measured changes in the effective barrier, mostly at unknown densities of dopant, by 0.26 eV, against 0.29 eV for guessing no change, and had the right sign for only 11 of the 15 that were 0.1 eV or more. No measurement tested the segregation energy from the semiconductor's interior, which site is lowest, the barriers themselves, or any value in HSE06 or at the lower density.", "numerical_checks": "In 24 cases at contacts, r²SCAN single points in VASP came within 0.08 eV of our DFT code's for one segregation energy each and any shift, and a finer k-mesh moved those by up to 0.04 eV. A longer search found no lower site for that energy but for a form of Se in Si that only a dense sheet can take. A slab thinner by a fifth moved four dopants' energies at one contact by up to 0.07 eV from the semiconductor's interior and 0.13 eV from the metal's.", "limits": "This is one ordered interface at 0 K, with one dopant atom in each cell. It has no steps, dislocations, vacancies, clusters or second phases, which can dominate a real sample, and nothing tests whether so much of the dopant would dissolve.", "interface": "Calculated figures here are r²SCAN's, unless another method is named. NiSi (MnP type, space group Pnma, with a = 5.11, b = 3.35 and c = 5.57 Å before straining) is laid with its (010) face on Si(001), and its [0 0 1] direction along the semiconductor's [1 0 0]. The semiconductor has r²SCAN's own lattice, and the contact is strained to fit it, by −2.2% along that direction and +6.6% across it. This orientation was picked because it fits a small cell, and needn't be the one in which a real film grows. The Si ends in a plane of 4 Si. The next plane has 2 Si, and the one over it 4 Ni and 4 Si. At the interface, 2 Si lie off the contact's own sites, and are counted with it. The bonds from the semiconductor to the contact, up to 1.2 times the sum of the covalent radii, are 6 Si–Ni of 2.38 to 2.42 Å and 4 Si–Si of 2.37 to 2.39 Å. The slab has 29 Å of the semiconductor under 16 Å of the contact. The contact's far face is held on the strained crystal's sites, and is bare. Hydrogen closes every bond of the semiconductor's far face. The learned potential PET-MAD searched over where each crystal ends and how the two lie, with single atoms of Ni and Si added or removed, and r²SCAN relaxed 10 of its lowest structures. The lowest of those was taken. Short anneals with that potential then found no lower arrangement of the same atoms. The search may have missed a lower structure, and kept only abrupt ones, so any mixing or further reaction of the two crystals is left out. The structure wasn't compared with a measured one.", "definitions": "The segregation energy is that of the cell with Pd on the lowest site found at the interface, less that with it on the lowest found in one side's interior, both in place of Ni. It is negative where the dopant prefers the interface, which reaches from about 3.8 Å under the boundary to 4.1 Å over it. The boundary is the height at which Si, below, meets NiSi. The energies in sites count from that lowest site at the interface. Every cell is neutral and has one dopant, so in an interior too the dopants form a sheet. Its carriers can pass to the other side, 1 to 2 nm away, so that reference isn't a bulk crystal's at a set Fermi level. The shift is the doped cell's barrier for electrons less the clean cell's, from the electrostatic potential at the deep atoms of each side, so that it includes any band bending in the first 1 to 2 nm. The barrier for holes changes by as much the other way. A barrier lies between the Fermi level and a band edge of bulk Si, and is negative where the Fermi level is in that band. Pd was also tried in place of Si or as an interstitial, with DFT only where the potential put that near the lowest. Sites that replace different atoms are compared at the chemical potentials that the crystals Si and NiSi set.", "dopant_density_in_1e14_per_cm2": 1.69, "segregation_energy_eV": {"from the interior of NiSi": {"r2SCAN": -0.39, "HSE06": -0.39}}, "electron_barrier_shift_eV": {"r2SCAN": -0.01, "HSE06": 0.0}, "lowest_site_at_the_interface": {"relaxed_in": "r2SCAN", "place": "the second atomic layer of NiSi", "sort": "in place of Ni", "height_over_the_boundary_A": 1.2, "neighbours": "6 Si at 2.36 to 2.62 Å and 3 Ni at 2.84 to 2.88 Å", "replaces_atom": 87}, "barriers_eV": {"r2SCAN": {"clean": {"for electrons": 0.51, "for holes": 0.27}, "doped": {"for electrons": 0.5, "for holes": 0.28}}, "HSE06": {"clean": {"for electrons": 0.69, "for holes": 0.46}, "doped": {"for electrons": 0.69, "for holes": 0.46}}}, "at_a_lower_density_in_r2SCAN": {"dopant_density_in_1e14_per_cm2": 0.84, "segregation_energy_eV": {"from the interior of NiSi": -0.38}, "electron_barrier_shift_eV": 0.0, "neighbours_at_the_interface": "6 Si at 2.35 to 2.61 Å and 3 Ni at 2.83 to 2.88 Å"}, "over_all_sorts_of_site_in_r2SCAN": {"lowest_sort": {"at the interface": "in place of Ni", "inside Si": "as an interstitial", "inside NiSi": "in place of Ni"}, "segregation_energy_eV": {"from the interior of Si": -1.89, "from the interior of NiSi": -0.39}, "electron_barrier_shift_eV": -0.01}, "sites": [{"relaxed_in": "r2SCAN", "place": "the interior of Si", "sort": "as an interstitial", "height_over_the_boundary_A": -15.2, "neighbours": "7 Si at 2.41 to 2.63 Å", "counts_as_the_interface": false, "energy_eV": {"r2SCAN": 1.89}}, {"relaxed_in": "r2SCAN", "place": "the interior of Si", "sort": "as an interstitial", "height_over_the_boundary_A": -14.1, "neighbours": "7 Si at 2.41 to 2.65 Å", "counts_as_the_interface": false, "energy_eV": {"r2SCAN": 1.89}}, {"relaxed_in": "r2SCAN", "place": "the second atomic layer of NiSi", "sort": "in place of Ni", "height_over_the_boundary_A": 1.2, "neighbours": "6 Si at 2.36 to 2.62 Å and 3 Ni at 2.84 to 2.88 Å", "replaces_atom": 87, "counts_as_the_interface": true, "energy_eV": {"r2SCAN": 0.0, "HSE06": 0.0}, "electron_barrier_shift_eV": {"r2SCAN": -0.01, "HSE06": 0.0}}, {"relaxed_in": "r2SCAN", "place": "the second atomic layer of NiSi", "sort": "in place of Ni", "height_over_the_boundary_A": 1.6, "neighbours": "6 Si at 2.37 to 2.53 Å and 3 Ni at 2.68 to 2.86 Å", "replaces_atom": 90, "counts_as_the_interface": true, "energy_eV": {"r2SCAN": 0.47}, "electron_barrier_shift_eV": {"r2SCAN": 0.01}}, {"relaxed_in": "r2SCAN", "place": "the third atomic layer of NiSi", "sort": "in place of Ni", "height_over_the_boundary_A": 3.2, "neighbours": "6 Si at 2.35 to 2.52 Å and 4 Ni at 2.68 to 2.82 Å", "replaces_atom": 89, "counts_as_the_interface": true, "energy_eV": {"r2SCAN": 0.49}, "electron_barrier_shift_eV": {"r2SCAN": 0.0}}, {"relaxed_in": "r2SCAN", "place": "the third atomic layer of NiSi", "sort": "in place of Ni", "height_over_the_boundary_A": 3.3, "neighbours": "6 Si at 2.37 to 2.52 Å and 4 Ni at 2.62 to 2.83 Å", "replaces_atom": 88, "counts_as_the_interface": true, "energy_eV": {"r2SCAN": 0.49}, "electron_barrier_shift_eV": {"r2SCAN": 0.0}}, {"relaxed_in": "r2SCAN", "place": "the interior of NiSi", "sort": "in place of Ni", "height_over_the_boundary_A": 8.1, "neighbours": "6 Si at 2.39 to 2.52 Å and 4 Ni at 2.65 to 2.83 Å", "replaces_atom": 131, "counts_as_the_interface": false, "energy_eV": {"r2SCAN": 0.39, "HSE06": 0.39}}, {"relaxed_in": "r2SCAN", "place": "the interior of NiSi", "sort": "in place of Ni", "height_over_the_boundary_A": 9.7, "neighbours": "6 Si at 2.38 to 2.51 Å and 4 Ni at 2.66 to 2.83 Å", "replaces_atom": 133, "counts_as_the_interface": false, "energy_eV": {"r2SCAN": 0.42}}], "change_in_an_electrons_potential_energy": {"about": "In r²SCAN, with the dopant on that lowest site: the median over the other atoms in slices of 4 Å, against the deep atoms of Si.", "height_over_the_boundary_A": [-29, -26, -22, -18, -14, -10, -6, -2, 2, 6, 10, 14, 16], "eV": [0.0, 0.0, 0.0, 0.0, 0.0, 0.0, 0.0, 0.01, 0.01, 0.01, 0.01, 0.01, 0.01]}, "structures": {"about": "Cartesian positions in Å, both relaxed in r²SCAN. The doped one has the lowest site at the interface, and began from PET-MAD's relaxed structure. Atoms count from 1.", "cell": [[7.6993, 0.0, 0.0], [0.0, 7.6993, 0.0], [0.0, 0.0, 59.3897]], "boundary_z": 36.74, "held_atoms": [1, 2, 9, 10, 17, 18, 25, 26, 33, 34, 35, 36, 37, 38, 39, 40, 147, 148, 149, 150, 151, 152, 153, 154, 171, 172, 173, 174, 175, 176, 177, 178], "clean": ["Si 3.556 3.858 7.799", "Si 3.904 5.784 9.083", "Si 5.825 1.932 10.444", "Si 5.786 3.856 11.804", "Si 0.011 0.006 13.166", "Si 0.012 1.930 14.528", "Si 1.937 5.778 15.891", "Si 1.935 0.003 17.253", "Si 3.557 0.009 7.796", "Si 3.905 1.933 9.083", "Si 5.825 5.782 10.444", "Si 5.786 0.007 11.805", "Si 0.011 3.855 13.166", "Si 0.012 5.779 14.528", "Si 1.937 1.929 15.890", "Si 1.935 3.853 17.253", "Si 7.407 3.858 7.796", "Si 0.055 5.782 9.083", "Si 1.975 1.932 10.444", "Si 1.937 3.856 11.805", "Si 3.861 0.006 13.166", "Si 3.862 1.930 14.528", "Si 5.786 5.778 15.890", "Si 5.784 0.003 17.253", "Si 7.406 0.008 7.799", "Si 0.055 1.934 9.083", "Si 1.975 5.782 10.444", "Si 1.936 0.007 11.805", "Si 3.861 3.855 13.166", "Si 3.862 5.780 14.528", "Si 5.786 1.929 15.891", "Si 5.784 3.853 17.253", "H 2.082 3.857 7.602", "H 4.118 3.859 6.424", "H 2.084 0.009 7.591", "H 4.127 0.008 6.425", "H 0.279 3.859 6.425", "H 5.935 3.858 7.588", "H 5.932 0.008 7.600", "H 0.270 0.008 6.425", "Si 3.859 3.852 18.615", "Si 3.857 5.776 19.977", "Si 5.782 1.925 21.340", "Si 5.781 3.850 22.701", "Si 0.006 -0.002 24.063", "Si 0.001 1.922 25.426", "Si 1.928 5.769 26.794", "Si 1.928 0.003 28.147", "Si 3.855 3.844 29.509", "Si 3.859 0.002 18.615", "Si 3.858 1.926 19.977", "Si 5.782 5.775 21.338", "Si 5.780 -0.001 22.702", "Si 0.005 3.848 24.064", "Si 0.007 5.772 25.425", "Si 1.929 1.922 26.781", "Si 1.926 3.838 28.152", "Si 3.848 -0.007 29.513", "Si 0.009 3.852 18.615", "Si 0.008 5.776 19.977", "Si 1.932 1.925 21.338", "Si 1.931 3.848 22.702", "Si 3.855 -0.002 24.064", "Si 3.857 1.923 25.425", "Si 5.779 5.772 26.781", "Si 5.776 7.688 28.152", "Si -0.002 3.842 29.513", "Si 0.010 0.002 18.615", "Si 0.008 1.926 19.977", "Si 1.932 5.774 21.340", "Si 1.931 0.001 22.701", "Si 3.856 3.848 24.063", "Si 3.851 5.772 25.426", "Si 5.778 1.919 26.794", "Si 5.778 3.852 28.147", "Si 0.005 -0.005 29.509", "Si 3.829 5.765 30.875", "Si 5.771 1.904 32.279", "Si 5.777 3.892 33.576", "Si 0.016 0.007 34.948", "Si 7.343 1.905 36.366", "Si 3.870 1.921 30.871", "Si 5.776 5.771 32.189", "Si 5.762 7.633 33.616", "Si 7.671 3.826 34.983", "Si 0.278 5.784 36.328", "Ni 5.711 1.511 38.063", "Ni 5.641 5.404 40.013", "Ni 7.067 2.993 39.952", "Ni 7.149 6.713 38.418", "Si 4.907 7.123 38.496", "Si 7.265 0.743 39.878", "Si 0.269 5.192 39.936", "Si 5.413 3.681 38.493", "Ni 5.702 1.501 41.604", "Ni 5.645 5.414 43.167", "Ni 7.077 2.988 43.218", "Ni 7.123 6.811 41.546", "Si 4.842 7.041 41.595", "Si 7.313 0.703 43.198", "Si 0.212 5.178 43.202", "Si 5.453 3.766 41.587", "Si 5.757 5.413 37.058", "Si 7.679 1.916 30.875", "Si 1.922 5.754 32.279", "Si 1.927 0.042 33.577", "Si 3.866 3.857 34.947", "Si 3.494 5.755 36.365", "Si 0.021 5.770 30.871", "Si 1.927 1.921 32.189", "Si 1.912 3.784 33.616", "Si 3.821 7.676 34.983", "Si 4.127 1.934 36.328", "Ni 1.861 5.361 38.063", "Ni 1.791 1.555 40.013", "Ni 3.217 6.843 39.952", "Ni 3.299 2.863 38.418", "Si 1.058 3.274 38.496", "Si 3.416 4.592 39.878", "Si 4.119 1.342 39.936", "Si 1.563 7.531 38.493", "Ni 1.852 5.351 41.604", "Ni 1.795 1.564 43.167", "Ni 3.227 6.838 43.218", "Ni 3.274 2.961 41.546", "Si 0.992 3.191 41.595", "Si 3.464 4.552 43.198", "Si 4.061 1.329 43.202", "Si 1.604 7.615 41.587", "Si 1.907 1.563 37.058", "Ni 1.836 5.368 44.813", "Ni 1.794 1.559 46.457", "Ni 3.224 6.838 46.417", "Ni 3.272 2.939 44.824", "Si 1.011 3.174 44.820", "Si 3.465 4.565 46.432", "Si 4.068 1.321 46.430", "Si 1.603 7.654 44.816", "Ni 1.843 5.353 48.039", "Ni 1.795 1.554 49.633", "Ni 3.222 6.834 49.646", "Ni 3.274 2.944 48.051", "Si 0.991 3.185 48.040", "Si 3.461 4.565 49.681", "Si 4.069 1.315 49.676", "Si 1.602 7.620 48.042", "Ni 1.846 5.352 51.273", "Ni 1.801 1.547 52.890", "Ni 3.231 6.826 52.890", "Ni 3.276 2.932 51.273", "Si 1.002 3.167 51.273", "Si 3.466 4.553 52.890", "Si 4.075 1.312 52.890", "Si 1.611 7.626 51.273", "Ni 5.685 1.518 44.813", "Ni 5.644 5.409 46.457", "Ni 7.074 2.988 46.417", "Ni 7.122 6.789 44.824", "Si 4.860 7.024 44.820", "Si 7.315 0.715 46.432", "Si 0.219 5.170 46.430", "Si 5.453 3.804 44.816", "Ni 5.693 1.503 48.039", "Ni 5.645 5.404 49.633", "Ni 7.072 2.984 49.646", "Ni 7.124 6.794 48.051", "Si 4.840 7.035 48.040", "Si 7.311 0.716 49.681", "Si 0.220 5.164 49.676", "Si 5.452 3.770 48.042", "Ni 5.695 1.502 51.273", "Ni 5.651 5.397 52.890", "Ni 7.080 2.977 52.890", "Ni 7.125 6.782 51.273", "Si 4.851 7.017 51.273", "Si 7.315 0.703 52.890", "Si 0.225 5.162 52.890", "Si 5.460 3.776 51.273"], "doped": ["Si 3.556 3.858 7.689", "Si 3.904 5.784 8.972", "Si 5.825 1.932 10.333", "Si 5.786 3.856 11.694", "Si 0.012 0.005 13.056", "Si 0.013 1.930 14.418", "Si 1.937 5.778 15.780", "Si 1.936 0.004 17.143", "Si 3.557 0.009 7.686", "Si 3.905 1.933 8.972", "Si 5.824 5.782 10.333", "Si 5.787 0.007 11.694", "Si 0.012 3.855 13.055", "Si 0.013 5.779 14.418", "Si 1.937 1.929 15.780", "Si 1.936 3.853 17.143", "Si 7.407 3.858 7.686", "Si 0.055 5.782 8.973", "Si 1.975 1.932 10.333", "Si 1.937 3.856 11.694", "Si 3.861 0.005 13.055", "Si 3.863 1.930 14.418", "Si 5.787 5.778 15.780", "Si 5.786 0.003 17.142", "Si 7.406 0.008 7.688", "Si 0.055 1.934 8.972", "Si 1.975 5.781 10.333", "Si 1.937 0.007 11.694", "Si 3.861 3.855 13.056", "Si 3.863 5.779 14.418", "Si 5.787 1.928 15.780", "Si 5.786 3.853 17.142", "H 2.082 3.857 7.491", "H 4.118 3.859 6.314", "H 2.084 0.009 7.480", "H 4.127 0.008 6.314", "H 0.279 3.859 6.315", "H 5.935 3.858 7.478", "H 5.932 0.008 7.489", "H 0.270 0.008 6.314", "Si 3.861 3.851 18.505", "Si 3.859 5.776 19.867", "Si 5.784 1.925 21.232", "Si 5.783 3.851 22.593", "Si 0.009 -0.002 23.954", "Si 0.005 1.923 25.315", "Si 1.931 5.771 26.689", "Si 1.930 0.006 28.043", "Si 3.861 3.841 29.400", "Si 3.861 0.002 18.505", "Si 3.860 1.926 19.868", "Si 5.784 5.775 21.229", "Si 5.783 -0.002 22.593", "Si 0.008 3.849 23.955", "Si 0.010 5.773 25.319", "Si 1.931 1.923 26.674", "Si 1.929 3.838 28.046", "Si 3.855 0.000 29.406", "Si 0.011 3.851 18.505", "Si 0.010 5.776 19.867", "Si 1.934 1.925 21.229", "Si 1.933 3.849 22.592", "Si 3.857 -0.002 23.955", "Si 3.858 1.923 25.315", "Si 5.782 5.773 26.675", "Si 5.779 7.693 28.042", "Si -0.001 3.841 29.406", "Si 0.011 0.002 18.505", "Si 0.009 1.926 19.868", "Si 1.934 5.775 21.229", "Si 1.933 0.000 22.591", "Si 3.857 3.850 23.955", "Si 3.853 5.773 25.320", "Si 5.781 1.921 26.679", "Si 5.782 3.849 28.036", "Si 0.004 0.001 29.404", "Si 3.840 5.766 30.756", "Si 5.776 1.910 32.189", "Si 5.779 3.900 33.491", "Si 0.034 -0.020 34.831", "Si 7.427 1.906 36.184", "Si 3.876 1.924 30.773", "Si 5.776 5.771 32.087", "Si 5.767 7.631 33.518", "Si 7.695 3.861 34.877", "Si 0.287 5.796 36.273", "Pd 5.732 1.477 37.926", "Ni 5.648 5.402 40.062", "Ni 7.082 3.003 39.938", "Ni 7.129 6.703 38.395", "Si 4.861 7.005 38.486", "Si 7.293 0.730 39.893", "Si 0.273 5.207 39.925", "Si 5.419 3.751 38.479", "Ni 5.703 1.495 41.583", "Ni 5.644 5.410 43.151", "Ni 7.076 2.982 43.224", "Ni 7.125 6.811 41.555", "Si 4.831 7.046 41.589", "Si 7.308 0.704 43.201", "Si 0.215 5.175 43.202", "Si 5.458 3.744 41.593", "Si 5.761 5.407 36.953", "Si 7.681 1.920 30.777", "Si 1.929 5.758 32.145", "Si 1.938 0.024 33.459", "Si 3.852 3.884 34.851", "Si 3.492 5.766 36.293", "Si 0.017 5.772 30.759", "Si 1.931 1.923 32.092", "Si 1.918 3.808 33.495", "Si 3.821 7.666 34.879", "Si 4.036 1.944 36.186", "Ni 1.860 5.392 38.018", "Ni 1.789 1.562 40.015", "Ni 3.188 6.839 39.943", "Ni 3.310 2.877 38.401", "Si 1.081 3.303 38.497", "Si 3.412 4.590 39.871", "Si 4.094 1.328 39.935", "Si 1.541 7.554 38.469", "Ni 1.853 5.351 41.600", "Ni 1.797 1.563 43.162", "Ni 3.227 6.839 43.223", "Ni 3.271 2.962 41.544", "Si 0.987 3.196 41.595", "Si 3.459 4.553 43.197", "Si 4.068 1.330 43.200", "Si 1.601 7.614 41.589", "Si 1.894 1.592 37.036", "Ni 1.835 5.367 44.820", "Ni 1.793 1.560 46.460", "Ni 3.225 6.836 46.416", "Ni 3.272 2.937 44.822", "Si 1.013 3.173 44.822", "Si 3.465 4.562 46.432", "Si 4.064 1.320 46.433", "Si 1.604 7.655 44.816", "Ni 1.843 5.353 48.038", "Ni 1.795 1.554 49.633", "Ni 3.222 6.834 49.647", "Ni 3.273 2.945 48.054", "Si 0.989 3.186 48.041", "Si 3.461 4.566 49.682", "Si 4.071 1.315 49.675", "Si 1.602 7.619 48.043", "Ni 1.846 5.352 51.273", "Ni 1.801 1.547 52.890", "Ni 3.231 6.826 52.890", "Ni 3.276 2.932 51.273", "Si 1.002 3.167 51.273", "Si 3.466 4.553 52.890", "Si 4.075 1.312 52.890", "Si 1.611 7.626 51.273", "Ni 5.683 1.519 44.824", "Ni 5.643 5.409 46.457", "Ni 7.074 2.989 46.416", "Ni 7.120 6.787 44.820", "Si 4.861 7.022 44.819", "Si 7.315 0.713 46.431", "Si 0.216 5.170 46.431", "Si 5.453 3.807 44.811", "Ni 5.693 1.503 48.036", "Ni 5.645 5.403 49.634", "Ni 7.071 2.985 49.647", "Ni 7.123 6.794 48.054", "Si 4.839 7.034 48.041", "Si 7.310 0.717 49.682", "Si 0.221 5.164 49.676", "Si 5.452 3.770 48.043", "Ni 5.695 1.502 51.273", "Ni 5.651 5.397 52.890", "Ni 7.080 2.977 52.890", "Ni 7.125 6.782 51.273", "Si 4.851 7.017 51.273", "Si 7.315 0.703 52.890", "Si 0.225 5.162 52.890", "Si 5.460 3.776 51.273"]}, "run_times": ["r²SCAN relaxation in our DFT code, 19 runs (178 to 356 atoms): 211 to 505 s each on 16 vCPUs (AMD EPYC, Intel Xeon).", "search of the dopant's sites with the learned potential PET-MAD (178 atoms): 654 s on 16 vCPUs (AMD EPYC).", "r²SCAN single point in our DFT code, 22 runs (2 to 179 atoms): 3 to 762 s each on 16 vCPUs (AMD EPYC).", "HSE06 single point in our DFT code, 3 runs (178 atoms): 709 to 808 s each on 60 vCPUs (Intel Xeon).", "HSE06 single point in our DFT code, 3 runs (178 atoms): 417 to 490 s each on 32 vCPUs (AMD EPYC).", "HSE06 single point in our DFT code, 3 runs (178 atoms): 2,396 to 3,245 s each on 60 vCPUs (AMD EPYC, Intel Xeon).", "HSE06 single point in our DFT code, 3 runs (178 atoms): 304 to 354 s each on 16 vCPUs (AMD EPYC).", "r²SCAN relaxation in our DFT code, 2 runs (356 atoms): 331 to 384 s each on 32 vCPUs (AMD EPYC).", "r²SCAN single point in our DFT code, 3 runs (356 atoms): 265 to 409 s each on 32 vCPUs (AMD EPYC).", "r²SCAN band edges of a bulk crystal in our DFT code, 2 runs (2 atoms): 5 s each on 16 vCPUs (AMD EPYC).", "HSE06 band edges of a bulk crystal in our DFT code (2 atoms): 7 s on 16 vCPUs (AMD EPYC)."]}